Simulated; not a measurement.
{"formula": "In2TeSe", "space_group": "I4_1/amd", "property": "orbital make-up of the electronic states", "method": {"name": "r²SCAN+rVV10, with Löwdin's projections of the states", "program": "our DFT code", "known_error": "In our tests on 61 crystals, our DFT code and VASP agreed within 0.05 eV on a centre and 1 point on a share nine times in ten, but another choice of orbitals often changes a share by 10 to 60% of itself, and typically moves a centre by 0.1 eV, or by 0.3 for an early metal's d and 0.7 for a metal's p."}, "notes": ["Our DFT code projects the states on free atoms' orbitals, made orthogonal by Löwdin's method, and our own script averages over energy, so counts and shares are approximate.", "A shell's centre is the mean energy of the middle 80% of its filled states, over all its element's atoms, and its marks are the means around their 10% and 90% points. Its count includes its share of the bonds, so a formally empty shell has one too.", "Energies are from the Fermi level, and states are counted down to −17 eV. A shell may have gaps between its marks, so its centre is a mean and needn't be a level. Weight in a distant band can pull a mark far out, and the centre too.", "Densities of states are of both spins, and are converged to about 5%, except beside narrow peaks and in dips. Those at the Fermi level are averaged over about 0.1 eV, so beside a steep edge they take in its tail.", "The rest of the states lies in shells that aren't named, such as most elements' outer s, or in no orbital, as between the atoms.", "These states are calculated without spin–orbit coupling, which would split In 5p, Se 4p and Te 5p."], "values": {"filled_shells": {"In 5s": {"electrons_per_atom": 1.4, "centre_eV": -4.75, "lower_mark_eV": -8.3, "upper_mark_eV": -0.5}, "In 5p": {"electrons_per_atom": 1.5, "centre_eV": null, "lower_mark_eV": null, "upper_mark_eV": -1.4}, "Te 5s": {"electrons_per_atom": 1.7, "centre_eV": -11.87, "lower_mark_eV": -12.8, "upper_mark_eV": -7.8}, "Te 5p": {"electrons_per_atom": 4.2, "centre_eV": -3.6, "lower_mark_eV": -6.4, "upper_mark_eV": -1.6}, "Se 4p": {"electrons_per_atom": 4.5, "centre_eV": -3.51, "lower_mark_eV": -6.3, "upper_mark_eV": -1.7}}, "states_at_the_fermi_level_per_eV_per_atom": 0.45, "mean_states_per_eV_per_atom_in_ranges_from_the_fermi_level": {"−1.5 to 0 eV": 0.26, "−0.3 to 0 eV": 0.4, "0 to 0.3 eV": 0.42, "0 to 1.5 eV": 0.33}, "shares_at_the_fermi_level_percent": {"In 5s": 38, "Se 4p": 21, "Te 5p": 19, "In 5p": 17, "Te 5s": 1, "the rest": 4}, "states_at_the_fermi_level_per_eV_per_atom_of_its_element": {"In 5s": 0.34, "In 5p": 0.15, "Te 5s": 0.025, "Te 5p": 0.34, "Se 4p": 0.37}}, "structure": {"origin_choice": 2, "cell": {"a": 6.04, "c": 11.969}, "sites": [["In", "8e", 0, 0.25, 0.1353], ["Te", "4a", 0, 0.75, 0.125], ["Se", "4b", 0, 0.25, 0.375]], "relaxed_in": "r²SCAN+rVV10", "starting_structure": "a calculated one from the Alexandria database"}, "ground_state": {"method": "r²SCAN+rVV10", "program": "our DFT code", "energy_above_hull_meV_per_atom": 85, "magnetic_order": "none"}, "notes_on_the_results": {"notes": ["Part of In 5p lies far down, among the s bands, which pull its lower mark down to −13.1 eV, and can pull its centre too, which comes out at −5.38 eV, so neither is given as a value.", "Within 1.5 eV of the Fermi level the density of states, per eV and atom and averaged over about 0.1 eV, is highest (0.45) at the Fermi level. It stays above half of that from −0.83 to +1.28 eV. Within 1.5 eV of the Fermi level it is lowest (0.038) at the upper end of that range.", "The remaining notes are on the crystal's structure and ground state.", "The crystal's relaxation began in space group Fddd with 8 atoms in the primitive cell, and ended within 0.03 Å of the higher symmetry of space group I4_1/amd."]}, "run_times": {"this_property": ["Our DFT code, r²SCAN+rVV10 single point with density of states (8 atoms, 7×7×7 k-mesh, 12×12×12 k-mesh for the density of states): 19 s on 16 vCPUs (AMD EPYC)."]}}